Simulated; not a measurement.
{"material": "amorphous SiO₂/largely crystalline HfO₂ with an oxide layer of 75% Ce and 25% Ga", "family": "dipole layers between amorphous silica and largely crystalline hafnia", "design": {"dopant": "Ce", "codopant": "Ga", "share": 25}, "added_cations_1e14_per_cm2": {"Ce": 5.44, "Ga": 1.81}, "method": "Learned potentials made this structure. NEP89 quenched the two films, and PET-MAD relaxed them, and then, with every mass set to 25 u, melted the middle of the stack at 5000 K, held it at 3200 K for 4.5 ps, cooled it to 1400 K in 9 ps and then to 100 K, and relaxed it. r²SCAN at 500 eV (PAW, Γ point, dipole correction) then relaxed it for up to 12 steps, towards 0.12 eV/Å. Atoms tagged 0 stayed where the potentials put them, and those tagged 2 moved as one body. The undoped stacks' and crystalline oxides' values were calculated beforehand in the DFT code, with the same PAW files. A threshold shift is the vacuum step of a blank, which is the same stack with a layer of HfO₂, less this stack's.", "check_against_measurements": "This method missed its check: for six elements, differences between mean shifts were 0.32 V off, where 0.25 was allowed and predicting no change gives 0.44. That supports a large change's direction, and not its size. The other quantities are unchecked. No measured shift was compared for Ce. No measured shift was compared for Ga.", "limits": "There is no silicon channel, gate metal or fixed charge, and the layer was put at the interface by hand. The potentials have no explicit long-range electrostatics. PET-MAD's energies favour large dipoles more than r²SCAN's do, so it probably exaggerates differences between layers. The slab's free faces can set its gap. The melt's height is fixed by an assumed volume for each oxide, which the added thickness mostly repeats.", "note": "This is one small glass. Its step scatters from glass to glass by 0.6 to 1.2 V, depending on the layer, so only the mean of many is a prediction. A state's shares are as the DFT code divides it among the atoms, and another division would give other shares.", "zero_of_the_shifts": "The blank only adds HfO₂ to HfO₂, which should shift nothing, yet its vacuum step lies 0.26 ± 0.05 V from that of the stack with no layer, for an unknown cause. So the zero of these shifts is unsure by about that much, and those from the blank were mostly more negative than the measured ones.", "threshold_shift_of_all_cells_V": {"mean": -0.463, "standard_error": 0.065, "cells": 123, "mean_from_the_stack_with_no_layer": -0.201}, "r2SCAN": {"vacuum_step_hafnia_less_silica_eV": -0.402, "slab_gap_eV": 0.722, "highest_filled_state_shares": {"Si": 0.0, "O": 0.96, "Hf": 0.04, "Ce": 0.0, "Ga": 0.0}, "lowest_empty_state_shares": {"Si": 0.0, "O": 0.03, "Hf": 0.0, "Ce": 0.97, "Ga": 0.0}, "threshold_shift_V": -1.68, "largest_force_left_eV_per_angstrom": 0.064, "dopants": {"Ce": {"effective_coordination_number": 4.62, "oxygen_bond_angstrom": 2.22, "share_of_its_oxygens_on_Si": 0.54, "share_of_its_oxygens_on_Hf": 0.54}, "Ga": {"effective_coordination_number": 3.96, "oxygen_bond_angstrom": 1.858, "share_of_its_oxygens_on_Si": 0.12, "share_of_its_oxygens_on_Hf": 0.62}}, "Si_O_Si_bridges": 39, "oxygens_on_one_Si": 18, "O_O_bonds": 0}, "structure_from_the_learned_potentials": {"cell_angstrom": [10.5, 10.5, 29.0], "elements": "Si Si Si O O Si O Si O O O O O Si O Si O Si O O O Si O O Si O O O O O Si Si Si O Si Si O Si O O O O Si O Si O O O O O Si Si O O O Si Si O O O Si O O Si O O O O O O O O Hf O O O Hf O O O O O O O O O O O Hf Hf O O O O Hf O Hf Hf Hf Hf Hf O O O O Hf O Hf O Hf Hf O O O O Hf O O Hf O Hf Hf Hf O O Hf Hf O Hf Hf O O O O Hf O O O O O O O O O O Ce Ce O O O Ce Ce O O Ce Ga O O O Ce O O O O O O Ga", "tags": "10000010011110101010001000001111110011000001101000111111111011110110100012221221221222211111122111212121121212221121112221122111221221211122122111111111111111111111111", "positions_angstrom": [[4.893, 9.238, 12.077], [4.351, 6.326, 8.769], [2.448, 8.462, 7.92], [2.838, 4.144, 6.08], [7.627, 9.33, 5.222], [5.653, 1.527, 7.669], [5.144, 0.735, 8.97], [7.677, 0.293, 5.916], [6.146, 0.677, 6.35], [9.613, 1.444, 12.205], [3.32, 5.28, 12.748], [4.054, 6.15, 10.353], [9.492, 9.505, 17.824], [7.079, 5.138, 6.022], [8.938, 1.321, 9.726], [1.261, 4.443, 6.33], [1.361, 1.599, 16.157], [0.442, 7.311, 6.27], [9.622, 3.408, 17.35], [1.574, 8.473, 6.536], [0.241, 3.421, 5.528], [9.214, 2.897, 5.845], [6.066, 8.472, 11.29], [8.537, 1.519, 5.186], [8.112, 7.9, 5.852], [5.745, 7.101, 8.61], [7.882, 7.853, 7.473], [10.353, 6.924, 7.721], [6.789, 6.199, 12.564], [2.744, 1.343, 9.997], [0.282, 7.244, 9.252], [9.905, 8.139, 11.795], [7.196, 7.305, 11.451], [0.57, 5.852, 9.984], [7.291, 6.694, 8.462], [4.309, 4.074, 6.758], [4.168, 8.086, 12.949], [3.271, 8.136, 14.315], [3.362, 9.729, 8.268], [4.557, 2.524, 7.07], [8.149, 4.062, 5.46], [8.451, 0.153, 7.334], [8.473, 1.536, 8.202], [9.774, 8.051, 10.187], [3.725, 0.193, 9.503], [7.405, 5.312, 7.614], [1.521, 8.28, 9.217], [3.285, 7.091, 7.834], [7.002, 2.208, 8.272], [9.685, 7.836, 5.418], [8.235, 2.537, 17.232], [9.278, 2.391, 10.911], [7.687, 6.624, 10.042], [1.294, 4.076, 14.244], [5.105, 3.275, 18.274], [0.127, 0.356, 12.89], [6.074, 0.613, 14.459], [0.248, 9.476, 12.101], [10.488, 3.28, 10.275], [4.376, 4.826, 8.193], [1.001, 4.345, 9.605], [5.294, 0.742, 15.902], [5.204, 0.012, 13.108], [3.664, 4.826, 11.245], [0.984, 4.418, 7.949], [2.396, 4.109, 10.426], [3.965, 9.935, 10.957], [9.368, 2.627, 7.443], [8.337, 8.196, 12.224], [7.318, 6.586, 5.288], [1.026, 5.926, 5.692], [5.529, 4.662, 5.832], [5.615, 1.152, 18.048], [3.788, 6.466, 21.992], [6.276, 1.22, 23.751], [3.789, 9.966, 21.994], [3.554, 2.832, 19.619], [6.318, 6.466, 21.794], [1.071, 6.462, 21.815], [10.066, 0.071, 14.404], [6.275, 4.718, 23.748], [3.476, 1.212, 23.812], [4.889, 1.149, 20.051], [8.716, 8.214, 23.814], [1.03, 4.713, 23.771], [6.276, 8.223, 23.744], [9.045, 2.959, 22.0], [4.411, 6.593, 18.018], [8.535, 9.966, 19.594], [3.278, 10.038, 19.779], [4.393, 9.627, 18.072], [9.791, 4.868, 20.069], [1.513, 10.305, 18.523], [6.318, 9.973, 21.79], [2.327, 6.463, 23.395], [9.115, 7.845, 15.082], [2.78, 6.5, 16.605], [8.528, 6.476, 19.705], [10.163, 1.211, 22.295], [0.316, 4.745, 18.304], [7.568, 9.964, 23.379], [4.692, 8.186, 20.171], [1.072, 9.964, 21.814], [8.101, 3.358, 11.451], [1.887, 6.138, 18.588], [2.327, 2.962, 23.394], [6.923, 5.96, 18.5], [10.16, 4.711, 22.297], [9.797, 6.647, 18.181], [7.568, 6.464, 23.381], [2.327, 9.963, 23.395], [9.045, 9.962, 21.998], [2.436, 1.267, 20.415], [9.075, 4.254, 14.217], [6.32, 2.962, 21.792], [3.388, 6.6, 19.857], [6.682, 2.005, 13.92], [9.871, 0.994, 20.077], [7.568, 2.96, 23.381], [3.476, 8.213, 23.811], [4.907, 4.716, 22.275], [5.768, 4.823, 17.174], [5.975, 8.159, 18.421], [1.072, 2.958, 21.812], [3.791, 2.965, 21.996], [0.666, 8.28, 18.518], [8.854, 9.716, 15.818], [2.174, 6.956, 14.579], [4.906, 8.217, 22.273], [4.908, 1.216, 22.275], [4.012, 4.73, 20.22], [1.031, 8.215, 23.772], [8.714, 4.71, 23.812], [2.189, 8.296, 19.899], [10.161, 8.214, 22.297], [7.437, 8.181, 19.834], [0.961, 5.45, 16.411], [3.778, 2.615, 13.908], [1.032, 1.215, 23.772], [8.718, 1.21, 23.813], [1.576, 3.195, 18.88], [9.046, 6.463, 22.002], [3.474, 4.715, 23.81], [9.855, 8.303, 20.17], [3.501, 1.45, 17.955], [0.022, 2.509, 14.994], [0.01, 6.072, 14.484], [8.698, 1.337, 16.205], [4.697, 3.57, 11.405], [7.195, 9.93, 14.647], [6.656, 7.498, 14.733], [7.14, 3.964, 13.256], [3.868, 4.859, 15.956], [4.321, 7.762, 15.521], [2.835, 0.031, 16.453], [0.944, 1.453, 19.314], [0.069, 6.88, 12.537], [1.843, 8.319, 16.89], [6.822, 10.069, 18.5], [3.373, 1.846, 12.087], [2.704, 9.627, 14.48], [6.409, 5.574, 15.286], [7.552, 1.879, 18.524], [6.969, 8.198, 16.664], [7.111, 3.485, 16.555], [1.452, 1.253, 13.051], [3.15, 4.305, 14.306]]}, "structure_after_r2SCAN": {"cell_angstrom": [10.5, 10.5, 29.0], "elements": "Si Si Si O O Si O Si O O O O O Si O Si O Si O O O Si O O Si O O O O O Si Si Si O Si Si O Si O O O O Si O Si O O O O O Si Si O O O Si Si O O O Si O O Si O O O O O O O O Hf O O O Hf O O O O O O O O O O O Hf Hf O O O O Hf O Hf Hf Hf Hf Hf O O O O Hf O Hf O Hf Hf O O O O Hf O O Hf O Hf Hf Hf O O Hf Hf O Hf Hf O O O O Hf O O O O O O O O O O Ce Ce O O O Ce Ce O O Ce Ga O O O Ce O O O O O O Ga", "tags": "10000010011110101010001000001111110011000001101000111111111011110110100012221221221222211111122111212121121212221121112221122111221221211122122111111111111111111111111", "positions_angstrom": [[4.813, 9.377, 11.904], [4.351, 6.326, 8.769], [2.448, 8.462, 7.92], [2.838, 4.144, 6.08], [7.627, 9.33, 5.222], [5.653, 1.527, 7.669], [5.125, 0.755, 8.974], [7.677, 0.293, 5.916], [6.146, 0.677, 6.35], [9.436, 1.754, 12.262], [3.35, 5.395, 12.741], [4.026, 6.216, 10.344], [9.262, 9.786, 17.548], [7.079, 5.138, 6.022], [8.913, 1.378, 9.746], [1.261, 4.443, 6.33], [1.099, 1.887, 15.874], [0.442, 7.311, 6.27], [9.373, 3.66, 16.987], [1.574, 8.473, 6.536], [0.241, 3.421, 5.528], [9.214, 2.897, 5.845], [5.99, 8.656, 11.08], [8.537, 1.519, 5.186], [8.112, 7.9, 5.852], [5.745, 7.101, 8.61], [7.882, 7.853, 7.473], [10.353, 6.924, 7.721], [6.689, 6.448, 12.444], [2.706, 1.482, 9.853], [0.262, 7.29, 9.233], [9.812, 8.452, 11.564], [7.138, 7.513, 11.315], [0.497, 5.905, 9.993], [7.291, 6.694, 8.462], [4.309, 4.074, 6.758], [4.19, 8.208, 12.824], [3.146, 8.336, 14.093], [3.362, 9.729, 8.268], [4.557, 2.524, 7.07], [8.149, 4.062, 5.46], [8.451, 0.153, 7.334], [8.473, 1.536, 8.202], [9.696, 8.217, 9.973], [3.654, 0.281, 9.427], [7.405, 5.312, 7.614], [1.545, 8.268, 9.23], [3.285, 7.091, 7.834], [7.002, 2.208, 8.272], [9.685, 7.836, 5.418], [8.006, 2.748, 16.916], [9.148, 2.56, 10.854], [7.701, 6.684, 10.026], [1.086, 4.284, 13.954], [4.97, 3.535, 18.091], [-0.002, 0.587, 12.75], [5.952, 0.802, 14.208], [0.06, 9.859, 11.749], [10.431, 3.366, 10.267], [4.376, 4.826, 8.193], [0.963, 4.408, 9.604], [5.156, 0.921, 15.621], [5.09, 0.194, 12.871], [3.633, 4.915, 11.244], [0.984, 4.418, 7.949], [2.355, 4.184, 10.459], [3.765, 10.006, 10.873], [9.368, 2.627, 7.443], [8.259, 8.452, 12.029], [7.318, 6.586, 5.288], [1.026, 5.926, 5.692], [5.529, 4.662, 5.832], [5.404, 1.442, 17.756], [3.573, 6.746, 21.651], [6.06, 1.5, 23.41], [3.573, 10.246, 21.653], [3.308, 3.11, 19.292], [6.103, 6.746, 21.454], [0.856, 6.742, 21.474], [10.003, 0.174, 14.24], [6.06, 4.998, 23.408], [3.261, 1.492, 23.471], [4.625, 1.407, 19.707], [8.5, 8.494, 23.474], [0.815, 4.993, 23.431], [6.06, 8.503, 23.404], [8.83, 3.239, 21.659], [4.183, 6.864, 17.751], [8.28, 10.255, 19.321], [3.018, 10.278, 19.493], [4.123, 9.944, 17.768], [9.546, 5.133, 19.733], [1.313, 10.588, 18.164], [6.102, 10.253, 21.45], [2.112, 6.743, 23.054], [8.907, 8.017, 14.82], [2.558, 6.749, 16.36], [8.295, 6.759, 19.391], [9.948, 1.491, 21.954], [0.061, 5.003, 17.992], [7.353, 10.244, 23.038], [4.438, 8.472, 19.844], [0.857, 10.244, 21.473], [7.933, 3.546, 11.234], [1.643, 6.367, 18.283], [2.112, 3.242, 23.054], [6.707, 6.216, 18.183], [9.945, 4.991, 21.956], [9.561, 6.922, 17.857], [7.353, 6.744, 23.041], [2.112, 10.243, 23.054], [8.829, 10.242, 21.657], [2.197, 1.539, 20.056], [8.836, 4.531, 13.926], [6.105, 3.242, 21.451], [3.125, 6.865, 19.562], [6.537, 2.19, 13.643], [9.661, 1.259, 19.74], [7.353, 3.24, 23.04], [3.26, 8.493, 23.47], [4.691, 4.996, 21.935], [5.543, 5.054, 16.946], [5.719, 8.459, 18.128], [0.857, 3.238, 21.472], [3.576, 3.245, 21.655], [0.412, 8.56, 18.189], [8.662, 9.897, 15.578], [2.033, 7.17, 14.311], [4.69, 8.497, 21.932], [4.692, 1.496, 21.934], [3.747, 5.002, 19.887], [0.816, 8.495, 23.431], [8.499, 4.99, 23.472], [1.925, 8.555, 19.566], [9.946, 8.494, 21.956], [7.189, 8.448, 19.509], [0.724, 5.688, 16.096], [3.569, 2.683, 13.858], [0.816, 1.495, 23.431], [8.502, 1.49, 23.473], [1.329, 3.472, 18.538], [8.83, 6.743, 21.662], [3.259, 4.995, 23.469], [9.61, 8.584, 19.844], [3.31, 1.849, 17.516], [-0.26, 2.789, 14.72], [-0.17, 6.332, 14.21], [8.467, 1.547, 15.882], [4.71, 3.696, 11.404], [7.064, 10.115, 14.339], [6.442, 7.699, 14.526], [6.88, 4.177, 13.011], [3.615, 5.036, 15.819], [4.137, 7.986, 15.351], [2.626, 0.362, 16.124], [0.713, 1.72, 18.95], [0.071, 7.279, 12.334], [1.588, 8.558, 16.564], [6.566, 10.34, 18.216], [3.279, 1.928, 11.99], [2.605, 9.841, 14.133], [6.161, 5.772, 15.04], [7.39, 2.095, 18.239], [6.822, 8.496, 16.4], [6.828, 3.645, 16.256], [1.326, 1.479, 12.845], [2.931, 4.384, 14.216]]}, "run_times": ["melt and quench of 2 cells with the learned potential PET-MAD, 64 runs (167 atoms): 2,063 to 5,001 s each on 4 vCPUs (AMD EPYC, Intel Xeon).", "r²SCAN relaxation, 128 runs (167 atoms): 434 to 13,799 s each on 16 vCPUs (AMD EPYC, Intel Xeon).", "HSE06 single point, 4 runs (167 atoms): 563 to 1,136 s each on 16 vCPUs (AMD EPYC, Intel Xeon)."]}